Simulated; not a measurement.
{"formula": "AgRhF6", "space_group": "P2_1/c", "property": "magnetic ground state among collinear orders", "method": {"name": "r²SCAN", "program": "dft", "known_error": "On insulators without a U in our tests, it told rightly whether a magnet has a net moment or is an antiferromagnet in 124 of 135, missed measured ordered moments by 0.4 μB on average, and gave an order to 9 of 22 that really have none. Its competing phases and elements may have used any of our builds. Put on one zero, their energies agreed within 0.13 meV per atom in nine of ten, but about one magnetic run in fifty ended in another state."}, "notes": ["The moments are spins alone, and a site's is that within a sphere whose radius is about 0.4 of its atom's shortest bond. That holds only a third to three quarters of a 4d or 5d ion's spin.", "A label such as F1 counts that element's sites, in the structure's order."], "caution": "Some of these results are doubtful; see the notes after them.", "structure": {"cell": {"a": 4.96, "b": 5.581, "c": 9.525, "beta": 122.36}, "sites": [["Ag", "2a", 0, 0, 0], ["Rh", "2d", 0.5, 0, 0.5], ["F", "4e", 0.1107, 0.1604, 0.4298], ["F", "4e", 0.274, 0.6981, 0.4236], ["F", "4e", 0.4373, 0.0515, 0.2895]], "relaxed_in": "r²SCAN", "starting_structure": "a calculated one from the Alexandria database"}, "values": {"magnetic_order": "ferromagnetic", "kind_of_order_is_decided_in_this_method": true, "net_moment_μB_per_formula_unit": 2.0, "magnetisation_T": 0.21, "site_moments_μB": {"Ag": 0.46, "Rh": 0.7, "F1": 0.12, "F2": 0.08, "F3": 0.1}, "list_of_orders": [{"order": "parallel spins", "energy_meV_per_magnetic_atom": 0}, {"order": "spins opposed in none of the Ag–Rh pairs at 3.73 Å and half at 4.02 Å", "energy_meV_per_magnetic_atom": 2.4}, {"order": "spins opposed in none of the Ag–Rh pairs at 3.73 Å and all at 4.02 Å", "energy_meV_per_magnetic_atom": 4.9}, {"order": "spins opposed in 1/4 of the Ag–Rh pairs at 3.73 Å and none at 4.02 Å", "energy_meV_per_magnetic_atom": 12.5}, {"order": "spins opposed in all of the Ag–Rh pairs at 3.73 Å and none at 4.02 Å (0.4 μB on Rh)", "energy_meV_per_magnetic_atom": 42}, {"order": "Ag opposed to Rh (spins opposed in all of the Ag–Rh pairs at 3.73 Å and all at 4.02 Å) (0.4 μB on Rh)", "energy_meV_per_magnetic_atom": 46}]}, "ground_state": {"method": "r²SCAN", "program": "dft", "energy_above_hull_meV_per_atom": 7}, "notes_on_the_results": {"notes": ["By their coarse meshes of k-points, the list's energies can be several meV off.", "The crystal lies 7 meV per atom above another structure of this formula, one from Alexandria in space group P-1.", "This is the lowest state found from 27 collinear starts. The list's distances and energies, per Ag or Rh atom, are from rougher runs with fewer k-points, on the structure relaxed from parallel spins. With the two compared states relaxed and with the full k-points, the best other state of short period (spins opposed in none of the pairs at 3.73 Å and all at 4.02 Å) lies 4.2 meV per Ag or Rh atom higher. An order that turns over less often, as with two layers up and two down, or unevenly, as with one spin in four, lies closer to parallel spins, at +2.4 meV per Ag or Rh atom with the full k-points, but isn't counted as the best other state. The list leaves out further states, from +21 up.", "Without a U, the gap in r²SCAN of a compound with moments on an open d shell can be several times too narrow.", "The ground state leaves out spin–orbit coupling, which is strong on Rh, and can change or remove the moments, and with them the order and any gap."]}}